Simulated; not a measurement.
{"formula": "NiP2", "space_group": "C2/c", "property": "an insulator's quasiparticle gap, as photoemission measures it", "method": {"name": "G₀W₀, starting from the crystal as relaxed in r²SCAN", "program": "dft", "settings": {"start": "r²SCAN"}, "as_run": ["G₀W₀ from r²SCAN, by the DFT code, on the structure that r²SCAN relaxed in the DFT code, with the screening's full dependence on frequency and without spin–orbit coupling or phonons."], "by_quantity": ["band gap, least direct gap: G₀W₀ from r²SCAN"], "in_general": "One step of many-body perturbation theory corrects a starting functional's band edges for screened exchange and correlation. Excitons, phonons and spin–orbit coupling, which usually lower absorption edges, are left out. Started from r²SCAN it averaged 0.1 eV above 24 simple solids' measured gaps, and started from HSE06 0.3, scattering by 0.2. Those tests extrapolated the basis, where this calculation takes the DFT code's correction for it, and their errors needn't hold where compact d or f levels form a band edge. The DFT code calculates the quasiparticle levels. Our own scripts extrapolate them in k-points, apply the DFT code's correction for the incomplete basis, interpolate the corrections onto the crystal's denser bands, and for heavy atoms may estimate spin–orbit coupling from its effect in r²SCAN."}, "notes": ["G₀W₀ from r²SCAN, by the DFT code, on the structure that r²SCAN relaxed in the DFT code, with the screening's full dependence on frequency and without spin–orbit coupling or phonons."], "caution": "Some of these results are doubtful; see the notes after them.", "values": {"band_gap_by_G₀W₀_from_r²SCAN_in_eV": 0.6, "least_direct_gap_by_G₀W₀_from_r²SCAN_in_eV": 0.63, "excess_of_the_least_direct_gap_over_the_band_gap_by_G₀W₀_from_r²SCAN_in_eV": 0.04}, "structure": {"cell": {"a": 6.472, "b": 5.574, "c": 5.596, "beta": 119.16}, "sites": [["Ni", "4c", 0.25, 0.25, 0], ["P", "8f", 0.1953, 0.115, 0.3332]], "relaxed_in": "r²SCAN", "starting_structure": "a measured one from the Crystallography Open Database"}, "notes_on_the_results": {"notes": ["Band gap by G₀W₀: 0.60 eV, indirect, from a point near k = (0.46, 0.12, −0.46) to a point near k = (0.5, 0, −0.61). At their nearest, the two edges' k-points lie 0.22 Å⁻¹ apart. The least direct gap is 0.63 eV, at a point near k = (0.51, 0, −0.6). Other k-points, in another valley or along a flat band, lie so near an edge in energy that whether the gap is direct is too close to tell. Taken at face value, the valence band is 0.03 eV lower at a point near k = (0.34, 0.29, −0.3) than at a point near k = (0.46, 0.12, −0.46). Here k is in the reciprocal axes of the conventional cell.", "In r²SCAN, G₀W₀'s two edge states lie 0.49 eV apart. With bare exact exchange in place of r²SCAN's exchange and correlation they would lie 7.5 eV apart, so screening takes back 6.9 eV. The quasiparticles' weights Z are 0.67 at the top and 0.76 at the bottom.", "Convergence: 144 k-points, with the screening and the empty bands cut off at 100 eV, give an unconverged 0.04 eV between the final edge states. Extrapolating the mesh, from 75 and 144 points, changes that by −0.01 eV. The DFT code's own correction for the incomplete basis, taken from two further runs on that finer mesh, one without it and one with it and with the program's own choice of bands and screening cutoff, changes those states' separation by +0.57 eV. An edge lies between the mesh's points, where the correction is interpolated. The numerical error is about ±0.28 eV, mostly from the basis. That error's share from the basis isn't measured for this crystal, but is taken as 40% of the correction, and at least 0.25 eV.", "The compact d levels of Ni converge very slowly with the basis in GW, so where they form a band edge, the gap rests on the DFT code's correction for that basis, and may be off by a few tenths of an eV. If the gap lies between d levels of Ni, it is among the least sure in GW, and two starts can differ by over 0.5 eV."], "on_the_method": {"caveats": ["The compact d levels of Ni converge very slowly with the basis in GW, so where they form a band edge, the gap rests on the DFT code's correction for that basis, and may be off by a few tenths of an eV.", "An edge lies between the mesh's points, where the correction is interpolated. The numerical error is about ±0.28 eV, mostly from the basis. That error's share from the basis isn't measured for this crystal, but is taken as 40% of the correction, and at least 0.25 eV."], "uncertainty_of_the_calculation": {"band gap": "0.28 eV"}}}, "run_times": {"this_calculation": ["G₀W₀@r²SCAN quasiparticle energies with their ground state (6 atoms, 75 k-points, 228 bands, 100 eV screening cutoff): 24 s on 4 vCPUs (Intel Xeon).", "G₀W₀@r²SCAN quasiparticle energies with their ground state (6 atoms, 144 k-points, 228 bands, 100 eV screening cutoff): 13 s on 16 vCPUs (AMD EPYC).", "G₀W₀@r²SCAN quasiparticle energies without the basis correction, with their ground state (6 atoms, 144 k-points, 228 bands, 100 eV screening cutoff): 51 s on 4 vCPUs (Intel Xeon).", "G₀W₀@r²SCAN quasiparticle energies with the basis correction, with their ground state (6 atoms, 144 k-points, 157 bands, 100 eV screening cutoff): 87 s on 4 vCPUs (Intel Xeon).", "r²SCAN single point with band energies (6 atoms, 240 k-points, bands at 56 k-points): 9 s on 4 vCPUs (Intel Xeon).", "Together these used 15 vCPU-minutes."]}}